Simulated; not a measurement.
{"material": "Ta₂AlC on InGaP₂(001)", "family": "metallic compounds on III–V and II–VI semiconductors", "design": {"semiconductor": "InGaP2", "face": "(001)", "contact": "Ta2AlC"}, "name": "Ta₂AlC on InGaP₂(001)", "semiconductor": "InGaP2", "semiconductor_face": "(001)", "contact": "Ta2AlC", "contact_structure": "MAX phase", "contact_space_group": "P6_3/mmc", "spin": "none, so any magnetic order is left out", "terminating_element": null, "segregated_element": null, "method": "Periodic cells of alternating semiconductor and contact, each with two interfaces and its own orientation of the contact, which takes the strain. The learned potential PET-MAD chose each cell's endings and arrangement. Our DFT code then relaxed all but the semiconductor's middle in r²SCAN (PAW, 480 eV). A barrier joins r²SCAN's Fermi level to the bulk's HSE06 band edges through the electrostatic potential in that middle, with spin–orbit coupling in the valence edge. It and the interface energy are means of the cell's two interfaces. The interface energy is against the bulk semiconductor and the strained contact, whose strain energy is the learned potential's, at the chemical potentials given, which are in the middle of any range that is left free, and against the pure element for any added atoms. That with no reservoir has each cell at the potentials that favour it least, of those that the two crystals allow with the difference between the two mixed elements held as given. A relaxation has settled once its forces are under 0.12 eV/Å and the next step promises under 0.03 eV, or once they are under 0.35 eV/Å and two steps have gained under 0.03 eV.", "check_against_measurements": {"summary": "This method failed its comparison with measurements on such contacts. Against 47 published barriers of cleanly laid contacts on III–V crystals, nearly all pure metals and two on an antimony-covered face, it was 0.30 eV off (root mean square), and 0.19 eV too low on average. The difference between two contacts on one crystal was 0.22 eV off, which is worse than the 0.17 eV of predicting none, though the difference between two semiconductors under one metal did beat that. These compounds, the ordered alloys and interface energies are unchecked. So these values are this method's, and aren't known to be a real contact's.", "properties": {}}, "notes": ["every interface is clean and at 0 K; the search lets the outer 3 to 4 Å of each crystal mix, which for a reactive metal can take up most or all of the contact, as that may be only 11 Å thick", "the search is short and can miss the lowest arrangement, and the barriers have no image lowering or band bending", "the k-mesh is shifted to leave out the zone's centre, so states at a band's very edge aren't sampled; a negative barrier means that the Fermi level lies in the band, and its size is rough", "VASP supplied the band edges' small steps from the k-mesh to the true extrema, and the spin–orbit shift", "the two mixed elements' chemical potentials differ as the energies of formation of InP and GaP do, or as nearly as the contact allows", "InGaP₂ is an ordered crystal, which stands for the alloy with equal parts"], "caution": "Some of these results are doubtful; see the notes after them.", "electron_barrier_eV": 0.56, "hole_barrier_eV": 1.17, "hse06_band_gap_eV": 1.73, "interface_energy_J_per_m2": 0.46, "interface_energy_with_no_reservoir_J_per_m2": 1.4, "values_are": "means over the cells", "cells_without_a_result": 0, "barrier_standard_error_eV": 0.12, "barrier_standard_error_is": "from the difference between a cell's two interfaces", "chemical_potentials_against_the_elements_eV": {"In": -0.35, "Ga": -0.64, "P": -0.35, "Ta": -0.41, "Al": -0.83, "C": -0.83}, "cells": [{"contact_face": "(0001)", "contact_strains_percent": [6.2, 2.2], "area_angstrom2": 80.1, "formula": "C27Al19Ga20In20P47Ta54", "electron_barrier_eV": 0.46, "hole_barrier_eV": 1.28, "interface_energy_J_per_m2": 0.18, "rough_electron_barriers_at_the_semiconductors_upper_and_lower_faces_from_the_field_in_its_middle_eV": [0.23, 0.68], "k_mesh": [6, 2, 1], "largest_force_eV_per_angstrom": 0.027, "relaxation_settled": true, "thickest_mixed_layer_angstrom": 0.6, "contact_atoms": 100, "contact_atoms_over_3.6_angstrom_from_the_semiconductors": 63, "structure_from_the_learned_potential": {"lattice_angstrom": [[4.002, 4.002, 0.0], [-12.006, 8.004, 0.0], [5.164, -2.943, 42.409]], "species": ["Ta", "Ta", "Ta", "Ta", "Ta", "Ta", "Ta", "Ta", "Ta", "C", "C", "C", "C", "C", "C", "C", "C", "C", "Ta", "Ta", "Ta", "Ta", "Ta", "Ta", "Ta", "Ta", "Ta", "P", "P", "P", "P", "P", "P", "In", "In", "In", "In", "In", "P", "P", "P", "P", "P", "Ga", "Ga", "Ga", "Ga", "Ga", "P", "P", "P", "P", "P", "In", "In", "In", "In", "In", "P", "P", "P", "P", "P", "Ga", "Ga", "Ga", "Ga", "Ga", "P", "P", "P", "P", "P", "In", "In", "In", "In", "In", "P", "P", "P", "P", "P", "Ga", "Ga", "Ga", "Ga", "Ga", "P", "P", "P", "P", "P", "In", "In", "In", "In", "In", "P", "P", "P", "P", "P", "Ga", "Ga", "Ga", "Ga", "Al", "Ga", "P", "P", "P", "P", "P", "P", "Ta", "Ta", "Ta", "Ta", "Ta", "Ta", "Ta", "Ta", "Ta", "C", "C", "C", "C", "C", "C", "C", "C", "C", "Ta", "Ta", "Ta", "Ta", "Ta", "Ta", "Ta", "Ta", "Ta", "Al", "Al", "Al", "Al", "Al", "Al", "Al", "Al", "Al", "Ta", "Ta", "Ta", "Ta", "Ta", "Ta", "Ta", "Ta", "Ta", "C", "C", "C", "C", "C", "C", "C", "C", "C", "Ta", "Ta", "Ta", "Ta", "Ta", "Ta", "Ta", "Ta", "Ta", "Al", "Al", "Al", "Al", "Al", "Al", "Al", "Al", "Al"], "cartesian_positions_angstrom": [[-6.111, 8.353, -15.658], [-9.199, 7.439, -15.626], [-6.982, 5.279, -15.628], [-3.845, 6.121, -15.619], [-0.749, 7.003, -15.607], [0.538, 1.679, -15.587], [-8.338, 10.55, -15.573], [-1.676, 3.874, -15.538], [1.402, 4.78, -15.534], [-2.522, 7.476, -14.471], [-5.628, 6.616, -14.472], [-10.997, 7.863, -14.448], [-4.76, 9.67, -14.429], [-7.86, 8.744, -14.424], [1.867, 2.981, -14.399], [-3.474, 4.346, -14.392], [-1.244, 2.088, -14.364], [-0.381, 5.234, -14.356], [-5.28, 4.795, -13.287], [-4.326, 7.897, -13.301], [-9.724, 9.139, -13.286], [3.234, 4.339, -13.22], [-6.498, 10.087, -13.228], [-2.116, 5.709, -13.196], [-7.381, 7.04, -13.176], [-3.052, 2.579, -13.118], [0.094, 3.419, -13.107], [0.562, 1.557, -11.52], [-9.18, 7.439, -11.534], [-0.905, 7.205, -11.494], [1.485, 4.665, -11.472], [-5.89, 8.299, -11.462], [-1.744, 3.913, -11.424], [-8.924, 10.407, -10.832], [-6.134, 5.758, -10.531], [-1.997, 5.828, -9.665], [-5.879, 10.04, -9.514], [-1.947, 2.098, -9.438], [-4.209, 5.97, -8.525], [-8.116, 10.106, -8.417], [-7.707, 5.926, -8.38], [0.272, 2.071, -8.326], [-0.046, 5.967, -8.098], [-7.97, 7.992, -7.105], [-4.08, 4.06, -7.007], [-3.996, 7.937, -7.091], [0.006, 0.124, -7.045], [0.006, 3.91, -6.89], [-9.966, 7.981, -5.763], [-2.054, 7.998, -5.707], [-5.988, 8.023, -5.765], [2.05, 4.0, -5.674], [-2.06, 4.014, -5.698], [-6.003, 10.005, -4.164], [-2.001, 6.003, -4.164], [-6.003, 6.003, -4.164], [2.001, 2.001, -4.164], [-2.001, 2.001, -4.164], [-8.004, 6.003, -2.616], [0.0, 6.003, -2.616], [-4.002, 6.003, -2.616], [-8.004, 10.005, -2.616], [0.0, 2.001, -2.616], [-8.004, 8.004, -1.308], [-4.002, 4.002, -1.308], [-4.002, 8.004, -1.308], [0.0, 0.0, -1.308], [0.0, 4.002, -1.308], [-10.005, 8.004, 0.0], [-2.001, 8.004, 0.0], [-6.003, 8.004, 0.0], [2.001, 4.002, 0.0], [-2.001, 4.002, 0.0], [-6.003, 10.005, 1.549], [-2.001, 6.003, 1.549], [-6.003, 6.003, 1.549], [2.001, 2.001, 1.549], [-2.001, 2.001, 1.549], [-8.004, 6.003, 3.098], [0.0, 6.003, 3.098], [-4.002, 6.003, 3.098], [-8.004, 10.005, 3.098], [0.0, 2.001, 3.098], [-8.004, 8.004, 4.406], [-4.002, 4.002, 4.406], [-4.002, 8.004, 4.406], [0.0, 0.0, 4.406], [0.0, 4.002, 4.406], [-9.986, 7.993, 5.744], [-2.028, 8.039, 5.724], [-5.982, 7.966, 5.738], [2.002, 3.984, 5.685], [-2.012, 3.993, 5.734], [-2.125, 6.037, 7.226], [-1.924, 1.952, 7.232], [1.959, 2.022, 7.253], [-5.914, 9.963, 7.265], [-6.014, 5.997, 7.333], [-0.042, 5.919, 8.574], [-7.969, 10.166, 8.667], [0.014, 1.981, 8.929], [-7.946, 6.064, 8.952], [-4.072, 5.947, 8.958], [-8.07, 8.228, 9.911], [-3.972, 3.813, 9.913], [-0.27, 4.081, 9.99], [-11.795, 7.98, 10.214], [-4.498, 6.636, 11.209], [-7.582, 5.396, 11.233], [-2.166, 3.947, 11.498], [-6.35, 8.326, 11.487], [-9.778, 7.609, 11.519], [-1.502, 7.264, 11.598], [-9.149, 10.767, 11.681], [1.0, 4.897, 11.719], [-0.95, 5.409, 13.266], [-8.508, 8.957, 13.288], [-5.387, 9.836, 13.303], [-4.067, 4.562, 13.304], [-11.603, 8.016, 13.342], [-1.862, 2.298, 13.367], [-3.154, 7.664, 13.378], [-6.274, 6.724, 13.398], [1.316, 3.213, 13.494], [-3.605, 2.76, 14.51], [-7.156, 10.288, 14.521], [-2.732, 5.877, 14.527], [-8.051, 7.16, 14.544], [-10.249, 9.362, 14.558], [-5.823, 4.953, 14.57], [-0.523, 3.647, 14.58], [-4.954, 8.059, 14.572], [2.626, 4.497, 14.594], [-0.059, 1.818, 15.716], [-1.375, 7.168, 15.712], [-2.292, 4.101, 15.714], [-6.741, 8.51, 15.719], [-9.816, 7.598, 15.718], [0.801, 4.981, 15.747], [-8.927, 10.697, 15.752], [-4.504, 6.282, 15.743], [-7.632, 5.384, 15.745], [-1.846, 2.301, 17.901], [1.249, 3.152, 17.903], [-4.077, 4.479, 17.912], [-0.987, 5.383, 17.91], [-6.305, 6.715, 17.909], [-3.17, 7.59, 17.91], [-8.529, 8.9, 17.908], [-5.421, 9.814, 17.909], [-11.613, 8.049, 17.904], [0.832, 4.951, 20.075], [-0.06, 1.836, 20.08], [-1.396, 7.17, 20.092], [-2.285, 4.061, 20.094], [-7.626, 5.383, 20.078], [-4.513, 6.277, 20.084], [-9.85, 7.605, 20.082], [-6.738, 8.493, 20.081], [-8.956, 10.725, 20.067], [-3.608, 2.731, 21.276], [-0.49, 3.624, 21.271], [-5.841, 4.953, 21.274], [-2.724, 5.844, 21.278], [-8.065, 7.165, 21.267], [-4.956, 8.058, 21.269], [-10.281, 9.396, 21.263], [-7.176, 10.281, 21.263], [2.618, 4.505, 21.264], [-1.82, 2.289, 22.46], [1.294, 3.177, 22.458], [-4.058, 4.518, 22.468], [-0.933, 5.407, 22.468], [-6.289, 6.731, 22.468], [-3.175, 7.628, 22.46], [-8.502, 8.952, 22.451], [-5.396, 9.842, 22.455], [-11.609, 8.063, 22.459], [0.878, 4.971, 24.622], [-0.013, 1.846, 24.628], [-1.403, 7.216, 24.628], [-2.259, 4.09, 24.617], [-7.655, 5.407, 24.657], [-4.508, 6.322, 24.642], [-9.799, 7.617, 24.648], [-6.734, 8.535, 24.656], [-8.904, 10.706, 24.64]]}, "structure_relaxed_in_r2scan": {"lattice_angstrom": [[4.002, 4.002, 0.0], [-12.006, 8.004, 0.0], [5.206, -2.932, 42.372]], "species": ["Ta", "Ta", "Ta", "Ta", "Ta", "Ta", "Ta", "Ta", "Ta", "C", "C", "C", "C", "C", "C", "C", "C", "C", "Ta", "Ta", "Ta", "Ta", "Ta", "Ta", "Ta", "Ta", "Ta", "P", "P", "P", "P", "P", "P", "In", "In", "In", "In", "In", "P", "P", "P", "P", "P", "Ga", "Ga", "Ga", "Ga", "Ga", "P", "P", "P", "P", "P", "In", "In", "In", "In", "In", "P", "P", "P", "P", "P", "Ga", "Ga", "Ga", "Ga", "Ga", "P", "P", "P", "P", "P", "In", "In", "In", "In", "In", "P", "P", "P", "P", "P", "Ga", "Ga", "Ga", "Ga", "Ga", "P", "P", "P", "P", "P", "In", "In", "In", "In", "In", "P", "P", "P", "P", "P", "Ga", "Ga", "Ga", "Ga", "Al", "Ga", "P", "P", "P", "P", "P", "P", "Ta", "Ta", "Ta", "Ta", "Ta", "Ta", "Ta", "Ta", "Ta", "C", "C", "C", "C", "C", "C", "C", "C", "C", "Ta", "Ta", "Ta", "Ta", "Ta", "Ta", "Ta", "Ta", "Ta", "Al", "Al", "Al", "Al", "Al", "Al", "Al", "Al", "Al", "Ta", "Ta", "Ta", "Ta", "Ta", "Ta", "Ta", "Ta", "Ta", "C", "C", "C", "C", "C", "C", "C", "C", "C", "Ta", "Ta", "Ta", "Ta", "Ta", "Ta", "Ta", "Ta", "Ta", "Al", "Al", "Al", "Al", "Al", "Al", "Al", "Al", "Al"], "cartesian_positions_angstrom": [[-6.152, 8.32, -15.682], [-9.247, 7.412, -15.632], [-7.035, 5.244, -15.612], [-3.907, 6.079, -15.659], [-0.806, 6.98, -15.598], [0.503, 1.644, -15.615], [-8.355, 10.527, -15.598], [-1.714, 3.846, -15.546], [1.367, 4.763, -15.553], [-2.577, 7.436, -14.474], [-5.666, 6.594, -14.477], [-11.036, 7.855, -14.447], [-4.808, 9.629, -14.433], [-7.909, 8.735, -14.418], [1.852, 2.959, -14.413], [-3.509, 4.326, -14.396], [-1.276, 2.059, -14.367], [-0.426, 5.218, -14.337], [-5.291, 4.798, -13.269], [-4.374, 7.826, -13.318], [-9.744, 9.142, -13.276], [3.205, 4.33, -13.227], [-6.502, 10.081, -13.238], [-2.174, 5.699, -13.204], [-7.427, 7.005, -13.198], [-3.089, 2.548, -13.125], [0.059, 3.386, -13.138], [0.503, 1.536, -11.516], [-9.188, 7.433, -11.537], [-0.954, 7.175, -11.504], [1.434, 4.627, -11.464], [-5.994, 8.299, -11.49], [-1.778, 3.882, -11.438], [-9.012, 10.385, -10.775], [-5.983, 5.791, -10.536], [-1.981, 5.788, -9.672], [-5.881, 10.002, -9.535], [-1.926, 2.077, -9.464], [-4.165, 5.972, -8.487], [-8.096, 10.09, -8.4], [-7.695, 5.928, -8.41], [0.285, 2.062, -8.318], [-0.02, 5.96, -8.101], [-7.973, 7.962, -7.104], [-4.069, 4.051, -7.002], [-3.984, 7.957, -7.093], [0.008, 0.114, -7.036], [0.014, 3.906, -6.892], [-9.97, 7.985, -5.749], [-2.045, 8.0, -5.7], [-5.984, 8.021, -5.762], [2.047, 4.001, -5.665], [-2.053, 4.013, -5.69], [-6.003, 10.005, -4.164], [-2.001, 6.003, -4.164], [-6.003, 6.003, -4.164], [2.001, 2.001, -4.164], [-2.001, 2.001, -4.164], [-8.004, 6.003, -2.616], [0.0, 6.003, -2.616], [-4.002, 6.003, -2.616], [-8.004, 10.005, -2.616], [0.0, 2.001, -2.616], [-8.004, 8.004, -1.308], [-4.002, 4.002, -1.308], [-4.002, 8.004, -1.308], [0.0, 0.0, -1.308], [0.0, 4.002, -1.308], [-10.005, 8.004, 0.0], [-2.001, 8.004, 0.0], [-6.003, 8.004, 0.0], [2.001, 4.002, 0.0], [-2.001, 4.002, 0.0], [-6.003, 10.005, 1.549], [-2.001, 6.003, 1.549], [-6.003, 6.003, 1.549], [2.001, 2.001, 1.549], [-2.001, 2.001, 1.549], [-8.004, 6.003, 3.098], [0.0, 6.003, 3.098], [-4.002, 6.003, 3.098], [-8.004, 10.005, 3.098], [0.0, 2.001, 3.098], [-8.004, 8.004, 4.406], [-4.002, 4.002, 4.406], [-4.002, 8.004, 4.406], [0.0, 0.0, 4.406], [0.0, 4.002, 4.406], [-9.983, 7.98, 5.735], [-2.028, 8.055, 5.719], [-5.983, 7.969, 5.736], [1.999, 3.994, 5.674], [-2.008, 4.015, 5.728], [-2.108, 6.06, 7.239], [-1.92, 1.966, 7.22], [1.976, 2.021, 7.23], [-5.903, 9.956, 7.29], [-6.014, 6.003, 7.358], [-0.017, 5.96, 8.588], [-7.974, 10.211, 8.662], [0.021, 1.988, 8.899], [-7.947, 6.073, 8.984], [-4.053, 5.94, 8.958], [-8.14, 8.257, 9.892], [-3.96, 3.84, 9.975], [-0.253, 4.081, 9.96], [-11.837, 8.038, 10.244], [-4.586, 6.765, 11.142], [-7.563, 5.32, 11.234], [-2.102, 3.914, 11.498], [-6.465, 8.385, 11.506], [-9.82, 7.607, 11.502], [-1.476, 7.191, 11.591], [-9.153, 10.74, 11.657], [0.977, 4.882, 11.723], [-0.95, 5.397, 13.26], [-8.512, 8.936, 13.231], [-5.44, 9.842, 13.271], [-4.062, 4.471, 13.264], [-11.628, 8.018, 13.319], [-1.828, 2.254, 13.359], [-3.177, 7.632, 13.314], [-6.314, 6.695, 13.334], [1.249, 3.142, 13.441], [-3.608, 2.722, 14.472], [-7.168, 10.283, 14.478], [-2.757, 5.858, 14.489], [-8.062, 7.133, 14.487], [-10.266, 9.35, 14.548], [-5.836, 4.944, 14.494], [-0.528, 3.615, 14.574], [-4.958, 8.043, 14.498], [2.603, 4.451, 14.558], [-0.066, 1.785, 15.736], [-1.393, 7.17, 15.67], [-2.306, 4.079, 15.69], [-6.742, 8.498, 15.677], [-9.808, 7.575, 15.694], [0.803, 4.972, 15.716], [-8.918, 10.677, 15.713], [-4.525, 6.263, 15.683], [-7.639, 5.372, 15.698], [-1.872, 2.28, 17.873], [1.263, 3.144, 17.866], [-4.098, 4.469, 17.868], [-0.992, 5.388, 17.875], [-6.316, 6.705, 17.86], [-3.186, 7.57, 17.859], [-8.51, 8.883, 17.879], [-5.437, 9.789, 17.87], [-11.61, 7.991, 17.875], [0.842, 4.936, 20.014], [-0.04, 1.826, 20.003], [-1.395, 7.168, 20.031], [-2.277, 4.058, 20.024], [-7.614, 5.38, 20.019], [-4.508, 6.278, 20.023], [-9.834, 7.596, 20.028], [-6.724, 8.484, 20.031], [-8.942, 10.712, 20.015], [-3.615, 2.715, 21.227], [-0.492, 3.604, 21.22], [-5.844, 4.943, 21.238], [-2.727, 5.833, 21.235], [-8.062, 7.147, 21.238], [-4.956, 8.043, 21.239], [-10.288, 9.378, 21.228], [-7.176, 10.267, 21.232], [2.619, 4.483, 21.219], [-1.828, 2.262, 22.413], [1.275, 3.146, 22.446], [-4.067, 4.498, 22.434], [-0.943, 5.381, 22.439], [-6.301, 6.709, 22.464], [-3.188, 7.606, 22.446], [-8.514, 8.929, 22.438], [-5.403, 9.818, 22.443], [-11.624, 8.037, 22.442], [0.896, 4.984, 24.572], [-0.052, 1.841, 24.58], [-1.378, 7.208, 24.575], [-2.249, 4.048, 24.559], [-7.643, 5.399, 24.619], [-4.476, 6.284, 24.598], [-9.792, 7.618, 24.604], [-6.731, 8.546, 24.611], [-8.89, 10.693, 24.597]]}}, {"contact_face": "(0001)", "contact_strains_percent": [2.3, -4.5], "area_angstrom2": 96.1, "formula": "C36Al25Ga24In24P55Ta72", "electron_barrier_eV": 0.66, "hole_barrier_eV": 1.07, "interface_energy_J_per_m2": 0.74, "rough_electron_barriers_at_the_semiconductors_upper_and_lower_faces_from_the_field_in_its_middle_eV": [0.57, 0.76], "k_mesh": [4, 4, 1], "largest_force_eV_per_angstrom": 0.092, "relaxation_settled": true, "thickest_mixed_layer_angstrom": 0.5, "contact_atoms": 133, "contact_atoms_over_3.6_angstrom_from_the_semiconductors": 86, "structure_from_the_learned_potential": {"lattice_angstrom": [[4.002, 8.004, 0.0], [-8.004, 8.004, 0.0], [-3.334, 3.559, 43.248]], "species": ["Ta", "Ta", "Ta", "Ta", "Ta", "Ta", "Ta", "Ta", "Ta", "Ta", "Ta", "Ta", "C", "C", "C", "C", "C", "C", "C", "C", "C", "C", "C", "C", "Ta", "Ta", "Ta", "Ta", "Ta", "Ta", "Ta", "Ta", "Ta", "Ta", "Ta", "Ta", "P", "P", "P", "P", "P", "P", "In", "In", "In", "In", "In", "In", "P", "P", "P", "P", "P", "P", "Ga", "Ga", "Ga", "Ga", "Ga", "Ga", "P", "P", "P", "P", "P", "P", "In", "In", "In", "In", "In", "In", "P", "P", "P", "P", "P", "P", "Ga", "Ga", "Ga", "Ga", "Ga", "Ga", "P", "P", "P", "P", "P", "P", "In", "In", "In", "In", "In", "In", "P", "P", "P", "P", "P", "P", "Ga", "Ga", "Ga", "Ga", "Ga", "Ga", "P", "P", "P", "P", "P", "P", "In", "In", "In", "In", "In", "In", "P", "P", "P", "P", "P", "P", "Ga", "Ga", "Ga", "Ga", "Ga", "Ga", "Al", "P", "P", "P", "P", "P", "P", "P", "Ta", "Ta", "Ta", "Ta", "Ta", "Ta", "Ta", "Ta", "Ta", "Ta", "Ta", "Ta", "C", "C", "C", "C", "C", "C", "C", "C", "C", "C", "C", "C", "Ta", "Ta", "Ta", "Ta", "Ta", "Ta", "Ta", "Ta", "Ta", "Ta", "Ta", "Ta", "Al", "Al", "Al", "Al", "Al", "Al", "Al", "Al", "Al", "Al", "Al", "Al", "Ta", "Ta", "Ta", "Ta", "Ta", "Ta", "Ta", "Ta", "Ta", "Ta", "Ta", "Ta", "C", "C", "C", "C", "C", "C", "C", "C", "C", "C", "C", "C", "Ta", "Ta", "Ta", "Ta", "Ta", "Ta", "Ta", "Ta", "Ta", "Ta", "Ta", "Ta", "Al", "Al", "Al", "Al", "Al", "Al", "Al", "Al", "Al", "Al", "Al", "Al"], "cartesian_positions_angstrom": [[0.275, 2.339, -15.716], [1.268, 10.334, -15.709], [2.935, 7.642, -15.687], [-6.06, 7.662, -15.674], [-1.389, 5.01, -15.668], [1.602, 5.011, -15.664], [-1.728, 10.332, -15.658], [-3.389, 13.008, -15.659], [-4.389, 5.031, -15.655], [-4.707, 10.322, -15.655], [-0.071, 7.65, -15.657], [-3.062, 7.672, -15.639], [-1.197, 1.423, -14.508], [-6.205, 9.419, -14.417], [-2.838, 4.092, -14.408], [-1.849, 12.111, -14.4], [-4.854, 12.096, -14.402], [0.135, 4.108, -14.406], [-0.161, 9.418, -14.401], [-3.54, 14.771, -14.372], [1.485, 6.771, -14.372], [-3.188, 9.458, -14.357], [-4.545, 6.786, -14.346], [-1.514, 6.768, -14.312], [-7.701, 8.553, -13.187], [-6.33, 11.187, -13.192], [-1.311, 3.14, -13.175], [-0.304, 11.208, -13.177], [1.379, 8.563, -13.128], [-4.653, 8.524, -13.094], [-2.017, 13.88, -13.088], [-1.641, 8.568, -13.083], [-2.972, 5.869, -13.088], [-5.016, 13.828, -13.071], [0.031, 5.878, -13.053], [-3.296, 11.246, -13.04], [-1.433, 4.7, -11.355], [-3.192, 7.671, -11.291], [-0.026, 7.781, -11.29], [-6.387, 7.935, -11.268], [-1.507, 12.142, -11.255], [-4.953, 11.884, -11.254], [2.005, 9.928, -10.432], [2.036, 6.195, -10.231], [-1.997, 9.843, -10.077], [-6.01, 10.045, -9.752], [-2.07, 14.015, -9.629], [-2.066, 6.142, -9.417], [0.087, 10.009, -8.529], [-0.163, 2.035, -8.466], [-3.927, 9.968, -8.331], [-4.17, 14.028, -8.311], [0.177, 6.024, -8.317], [-4.113, 5.99, -8.074], [-4.03, 3.877, -7.009], [-3.983, 8.058, -6.909], [-4.035, 11.997, -7.033], [-0.016, 0.052, -7.067], [-0.019, 3.996, -7.053], [0.1, 8.069, -7.086], [-2.035, 11.983, -5.72], [-6.031, 8.028, -5.715], [-6.028, 11.98, -5.727], [2.033, 8.029, -5.713], [-2.013, 3.989, -5.73], [-1.914, 8.014, -5.732], [-2.001, 10.005, -4.164], [-6.003, 6.003, -4.164], [-6.003, 10.005, -4.164], [2.001, 6.003, -4.164], [-2.001, 2.001, -4.164], [-2.001, 6.003, -4.164], [0.0, 10.005, -2.616], [-4.002, 6.003, -2.616], [-4.002, 10.005, -2.616], [-4.002, 14.007, -2.616], [0.0, 2.001, -2.616], [0.0, 6.003, -2.616], [-4.002, 4.002, -1.308], [-4.002, 8.004, -1.308], [-4.002, 12.006, -1.308], [0.0, 0.0, -1.308], [0.0, 4.002, -1.308], [0.0, 8.004, -1.308], [-2.001, 12.006, 0.0], [-6.003, 8.004, 0.0], [-6.003, 12.006, 0.0], [2.001, 8.004, 0.0], [-2.001, 4.002, 0.0], [-2.001, 8.004, 0.0], [-2.001, 10.005, 1.549], [-6.003, 6.003, 1.549], [-6.003, 10.005, 1.549], [2.001, 6.003, 1.549], [-2.001, 2.001, 1.549], [-2.001, 6.003, 1.549], [0.0, 10.005, 3.098], [-4.002, 6.003, 3.098], [-4.002, 10.005, 3.098], [-4.002, 14.007, 3.098], [0.0, 2.001, 3.098], [0.0, 6.003, 3.098], [-4.002, 4.002, 4.406], [-4.002, 8.004, 4.406], [-4.002, 12.006, 4.406], [0.0, 0.0, 4.406], [0.0, 4.002, 4.406], [0.0, 8.004, 4.406], [-1.979, 11.983, 5.734], [-6.016, 8.056, 5.696], [-6.004, 12.029, 5.625], [1.997, 8.066, 5.772], [-2.022, 3.992, 5.77], [-1.98, 7.976, 5.726], [-5.918, 6.05, 7.183], [-6.163, 10.104, 7.208], [1.985, 5.991, 7.198], [-2.034, 9.954, 7.279], [-1.878, 6.022, 7.336], [1.958, 10.038, 7.42], [0.105, 5.148, 8.601], [-4.15, 10.025, 8.667], [-3.947, 13.915, 8.65], [-3.959, 6.18, 8.806], [-0.102, 9.954, 9.001], [-0.009, 1.918, 8.997], [-0.115, 12.121, 9.887], [-3.783, 11.96, 9.935], [-4.059, 15.816, 9.974], [-4.352, 8.153, 10.102], [0.473, 6.035, 10.635], [0.15, 2.896, 11.188], [-0.183, 9.164, 11.277], [2.108, 7.557, 11.444], [-1.894, 12.32, 11.466], [-6.241, 7.658, 11.493], [-1.541, 6.851, 11.567], [-5.379, 12.211, 11.573], [-3.044, 9.368, 11.628], [-2.596, 4.06, 11.625], [-3.414, 11.241, 13.276], [-0.352, 11.223, 13.352], [-2.054, 13.927, 13.352], [0.288, 0.578, 13.395], [-4.71, 8.556, 13.394], [-2.977, 5.868, 13.397], [2.892, 5.936, 13.413], [-0.047, 5.921, 13.476], [-1.673, 8.542, 13.473], [-1.341, 3.187, 13.494], [1.575, 3.216, 13.51], [1.319, 8.586, 13.56], [-3.523, 13.014, 14.619], [-4.519, 4.991, 14.629], [-1.862, 10.365, 14.634], [-4.84, 10.329, 14.653], [-3.177, 7.672, 14.678], [-6.197, 7.684, 14.697], [-1.5, 4.997, 14.706], [1.506, 4.992, 14.722], [1.154, 10.363, 14.748], [2.839, 7.683, 14.763], [-0.147, 7.65, 14.766], [0.16, 2.296, 14.803], [-1.991, 12.11, 15.911], [-4.647, 6.758, 15.928], [-3.306, 9.453, 15.949], [-3.637, 14.759, 15.954], [-4.945, 12.095, 15.969], [-2.996, 4.12, 15.975], [-6.288, 9.426, 15.981], [-0.337, 9.465, 15.99], [-1.656, 6.78, 16.001], [0.032, 4.111, 16.016], [1.372, 6.755, 16.027], [-1.312, 1.438, 16.049], [-1.813, 8.539, 18.246], [-0.138, 5.864, 18.258], [1.561, 3.185, 18.245], [-4.783, 8.508, 18.234], [-3.153, 5.868, 18.245], [-1.476, 3.217, 18.255], [0.236, 0.5, 18.244], [-2.122, 13.851, 18.228], [-0.486, 11.215, 18.238], [1.186, 8.536, 18.254], [2.901, 5.842, 18.246], [-3.452, 11.191, 18.235], [-1.652, 6.766, 20.506], [0.021, 4.097, 20.5], [-6.313, 9.432, 20.502], [-4.652, 6.764, 20.511], [-2.986, 4.1, 20.508], [-1.313, 1.43, 20.491], [-3.644, 14.767, 20.506], [-1.983, 12.103, 20.509], [-0.317, 9.437, 20.504], [1.356, 6.765, 20.496], [-4.979, 12.1, 20.505], [-3.317, 9.434, 20.505], [-3.185, 7.661, 21.778], [-1.516, 4.994, 21.775], [0.152, 2.325, 21.77], [-6.185, 7.661, 21.78], [-4.519, 4.995, 21.784], [1.154, 10.329, 21.772], [2.82, 7.662, 21.77], [-3.517, 12.998, 21.78], [-1.851, 10.33, 21.777], [-0.181, 7.661, 21.77], [1.487, 4.994, 21.771], [-4.852, 10.329, 21.777], [-1.719, 8.56, 23.046], [-0.051, 5.892, 23.046], [1.614, 3.226, 23.047], [-4.722, 8.562, 23.052], [-3.053, 5.892, 23.059], [-1.385, 3.224, 23.048], [0.28, 0.559, 23.046], [-2.056, 13.897, 23.061], [-0.386, 11.227, 23.052], [1.283, 8.56, 23.043], [2.947, 5.894, 23.049], [-3.39, 11.228, 23.051], [-1.559, 6.803, 25.315], [0.102, 4.124, 25.321], [-6.249, 9.482, 25.317], [-4.584, 6.809, 25.311], [-2.91, 4.117, 25.314], [-1.238, 1.454, 25.316], [-3.598, 14.823, 25.318], [-1.922, 12.114, 25.314], [-0.238, 9.448, 25.313], [1.428, 6.794, 25.322], [-4.921, 12.131, 25.323], [-3.236, 9.459, 25.313]]}, "structure_relaxed_in_r2scan": {"lattice_angstrom": [[4.002, 8.004, 0.0], [-8.004, 8.004, 0.0], [-3.337, 3.594, 43.092]], "species": ["Ta", "Ta", "Ta", "Ta", "Ta", "Ta", "Ta", "Ta", "Ta", "Ta", "Ta", "Ta", "C", "C", "C", "C", "C", "C", "C", "C", "C", "C", "C", "C", "Ta", "Ta", "Ta", "Ta", "Ta", "Ta", "Ta", "Ta", "Ta", "Ta", "Ta", "Ta", "P", "P", "P", "P", "P", "P", "In", "In", "In", "In", "In", "In", "P", "P", "P", "P", "P", "P", "Ga", "Ga", "Ga", "Ga", "Ga", "Ga", "P", "P", "P", "P", "P", "P", "In", "In", "In", "In", "In", "In", "P", "P", "P", "P", "P", "P", "Ga", "Ga", "Ga", "Ga", "Ga", "Ga", "P", "P", "P", "P", "P", "P", "In", "In", "In", "In", "In", "In", "P", "P", "P", "P", "P", "P", "Ga", "Ga", "Ga", "Ga", "Ga", "Ga", "P", "P", "P", "P", "P", "P", "In", "In", "In", "In", "In", "In", "P", "P", "P", "P", "P", "P", "Ga", "Ga", "Ga", "Ga", "Ga", "Ga", "Al", "P", "P", "P", "P", "P", "P", "P", "Ta", "Ta", "Ta", "Ta", "Ta", "Ta", "Ta", "Ta", "Ta", "Ta", "Ta", "Ta", "C", "C", "C", "C", "C", "C", "C", "C", "C", "C", "C", "C", "Ta", "Ta", "Ta", "Ta", "Ta", "Ta", "Ta", "Ta", "Ta", "Ta", "Ta", "Ta", "Al", "Al", "Al", "Al", "Al", "Al", "Al", "Al", "Al", "Al", "Al", "Al", "Ta", "Ta", "Ta", "Ta", "Ta", "Ta", "Ta", "Ta", "Ta", "Ta", "Ta", "Ta", "C", "C", "C", "C", "C", "C", "C", "C", "C", "C", "C", "C", "Ta", "Ta", "Ta", "Ta", "Ta", "Ta", "Ta", "Ta", "Ta", "Ta", "Ta", "Ta", "Al", "Al", "Al", "Al", "Al", "Al", "Al", "Al", "Al", "Al", "Al", "Al"], "cartesian_positions_angstrom": [[0.244, 2.341, -15.672], [1.257, 10.322, -15.682], [2.909, 7.656, -15.642], [-6.12, 7.679, -15.633], [-1.404, 5.009, -15.614], [1.574, 5.019, -15.632], [-1.765, 10.336, -15.622], [-3.432, 13.016, -15.618], [-4.42, 5.033, -15.623], [-4.77, 10.335, -15.608], [-0.092, 7.669, -15.613], [-3.094, 7.671, -15.613], [-1.225, 1.427, -14.44], [-6.234, 9.426, -14.353], [-2.865, 4.086, -14.403], [-1.871, 12.1, -14.38], [-4.882, 12.093, -14.363], [0.115, 4.09, -14.378], [-0.2, 9.438, -14.38], [-3.574, 14.762, -14.335], [1.467, 6.769, -14.328], [-3.22, 9.465, -14.339], [-4.574, 6.786, -14.342], [-1.549, 6.778, -14.314], [-7.723, 8.538, -13.155], [-6.341, 11.208, -13.146], [-1.334, 3.15, -13.155], [-0.323, 11.217, -13.188], [1.342, 8.545, -13.106], [-4.671, 8.503, -13.12], [-2.043, 13.86, -13.097], [-1.677, 8.559, -13.101], [-2.996, 5.854, -13.107], [-5.038, 13.785, -13.048], [0.01, 5.857, -13.083], [-3.291, 11.233, -12.99], [-1.441, 4.697, -11.308], [-3.247, 7.62, -11.296], [-0.08, 7.822, -11.251], [-6.41, 7.875, -11.24], [-1.43, 12.169, -11.235], [-4.921, 11.876, -11.186], [2.028, 9.919, -10.448], [1.97, 6.117, -10.236], [-2.055, 9.885, -10.135], [-6.024, 10.021, -9.759], [-2.051, 13.962, -9.586], [-2.037, 6.194, -9.4], [0.063, 9.99, -8.567], [-0.163, 2.022, -8.458], [-3.942, 9.947, -8.327], [-4.178, 14.035, -8.314], [0.188, 6.019, -8.29], [-4.083, 5.993, -8.054], [-4.029, 3.855, -7.03], [-3.976, 8.057, -6.89], [-4.045, 11.99, -7.042], [-0.009, 0.044, -7.06], [-0.02, 3.981, -7.048], [0.109, 8.08, -7.094], [-2.036, 11.985, -5.724], [-6.029, 8.025, -5.7], [-6.031, 11.982, -5.717], [2.034, 8.03, -5.701], [-2.018, 3.99, -5.726], [-1.905, 8.013, -5.719], [-2.001, 10.005, -4.164], [-6.003, 6.003, -4.164], [-6.003, 10.005, -4.164], [2.001, 6.003, -4.164], [-2.001, 2.001, -4.164], [-2.001, 6.003, -4.164], [0.0, 10.005, -2.616], [-4.002, 6.003, -2.616], [-4.002, 10.005, -2.616], [-4.002, 14.007, -2.616], [0.0, 2.001, -2.616], [0.0, 6.003, -2.616], [-4.002, 4.002, -1.308], [-4.002, 8.004, -1.308], [-4.002, 12.006, -1.308], [0.0, 0.0, -1.308], [0.0, 4.002, -1.308], [0.0, 8.004, -1.308], [-2.001, 12.006, 0.0], [-6.003, 8.004, 0.0], [-6.003, 12.006, 0.0], [2.001, 8.004, 0.0], [-2.001, 4.002, 0.0], [-2.001, 8.004, 0.0], [-2.001, 10.005, 1.549], [-6.003, 6.003, 1.549], [-6.003, 10.005, 1.549], [2.001, 6.003, 1.549], [-2.001, 2.001, 1.549], [-2.001, 6.003, 1.549], [0.0, 10.005, 3.098], [-4.002, 6.003, 3.098], [-4.002, 10.005, 3.098], [-4.002, 14.007, 3.098], [0.0, 2.001, 3.098], [0.0, 6.003, 3.098], [-4.002, 4.002, 4.406], [-4.002, 8.004, 4.406], [-4.002, 12.006, 4.406], [0.0, 0.0, 4.406], [0.0, 4.002, 4.406], [0.0, 8.004, 4.406], [-1.981, 11.979, 5.722], [-6.015, 8.078, 5.691], [-6.008, 12.049, 5.635], [2.0, 8.044, 5.766], [-2.012, 4.008, 5.778], [-1.976, 7.934, 5.724], [-5.894, 6.054, 7.152], [-6.155, 10.123, 7.218], [1.973, 5.99, 7.246], [-2.013, 9.929, 7.24], [-1.816, 6.003, 7.404], [1.959, 10.026, 7.399], [0.158, 5.192, 8.753], [-4.112, 9.999, 8.645], [-3.913, 13.92, 8.632], [-3.954, 6.177, 8.791], [-0.108, 9.965, 8.963], [-0.011, 1.939, 8.976], [-0.124, 12.119, 9.87], [-3.777, 11.95, 9.881], [-4.039, 15.842, 9.932], [-4.36, 8.133, 10.089], [0.642, 5.886, 10.897], [0.042, 2.745, 11.23], [-0.206, 8.914, 11.156], [2.148, 7.667, 11.398], [-1.906, 12.285, 11.469], [-6.233, 7.616, 11.448], [-1.506, 6.869, 11.573], [-5.282, 12.165, 11.589], [-3.096, 9.374, 11.637], [-2.658, 4.08, 11.642], [-3.438, 11.258, 13.283], [-0.411, 11.285, 13.365], [-2.086, 13.942, 13.325], [0.239, 0.568, 13.313], [-4.766, 8.567, 13.384], [-3.011, 5.899, 13.43], [2.82, 5.96, 13.39], [-0.108, 5.92, 13.549], [-1.724, 8.536, 13.486], [-1.404, 3.213, 13.511], [1.526, 3.228, 13.484], [1.273, 8.586, 13.574], [-3.564, 13.034, 14.588], [-4.562, 5.011, 14.639], [-1.888, 10.36, 14.64], [-4.887, 10.335, 14.631], [-3.224, 7.687, 14.693], [-6.254, 7.69, 14.658], [-1.555, 4.995, 14.752], [1.465, 4.993, 14.719], [1.114, 10.35, 14.735], [2.801, 7.697, 14.733], [-0.188, 7.656, 14.788], [0.114, 2.295, 14.74], [-2.04, 12.109, 15.902], [-4.692, 6.757, 15.915], [-3.363, 9.467, 15.923], [-3.673, 14.747, 15.921], [-4.979, 12.089, 15.928], [-3.046, 4.107, 15.959], [-6.334, 9.419, 15.947], [-0.368, 9.466, 15.975], [-1.705, 6.779, 16.001], [0.008, 4.097, 15.998], [1.35, 6.757, 16.012], [-1.335, 1.426, 16.026], [-1.872, 8.556, 18.209], [-0.176, 5.85, 18.216], [1.506, 3.188, 18.2], [-4.843, 8.521, 18.192], [-3.213, 5.873, 18.207], [-1.536, 3.219, 18.216], [0.171, 0.495, 18.205], [-2.183, 13.866, 18.188], [-0.544, 11.221, 18.204], [1.14, 8.531, 18.214], [2.854, 5.834, 18.204], [-3.518, 11.203, 18.195], [-1.674, 6.768, 20.436], [-0.002, 4.098, 20.443], [-6.337, 9.433, 20.44], [-4.678, 6.768, 20.449], [-3.013, 4.105, 20.445], [-1.336, 1.432, 20.433], [-3.668, 14.768, 20.449], [-2.01, 12.109, 20.446], [-0.341, 9.439, 20.441], [1.335, 6.763, 20.438], [-5.004, 12.099, 20.443], [-3.342, 9.436, 20.443], [-3.221, 7.684, 21.711], [-1.553, 5.015, 21.709], [0.116, 2.346, 21.705], [-6.223, 7.685, 21.718], [-4.557, 5.016, 21.719], [1.117, 10.352, 21.707], [2.785, 7.683, 21.708], [-3.556, 13.022, 21.717], [-1.889, 10.354, 21.709], [-0.218, 7.683, 21.704], [1.45, 5.015, 21.71], [-4.89, 10.353, 21.711], [-1.768, 8.601, 22.976], [-0.1, 5.933, 22.975], [1.567, 3.266, 22.98], [-4.769, 8.605, 22.979], [-3.1, 5.934, 22.98], [-1.428, 3.26, 22.976], [0.233, 0.6, 22.977], [-2.105, 13.938, 22.99], [-0.434, 11.263, 22.976], [1.236, 8.598, 22.973], [2.898, 5.931, 22.985], [-3.438, 11.27, 22.976], [-1.577, 6.843, 25.211], [0.084, 4.167, 25.227], [-6.255, 9.516, 25.219], [-4.582, 6.865, 25.204], [-2.921, 4.154, 25.201], [-1.255, 1.497, 25.221], [-3.606, 14.868, 25.215], [-1.923, 12.149, 25.204], [-0.245, 9.493, 25.214], [1.402, 6.836, 25.225], [-4.916, 12.161, 25.226], [-3.253, 9.516, 25.215]]}}], "notes_on_the_results": {"notes": ["in cells 1 and 2 the two interfaces together are rich in the semiconductor's anions, as the search could choose among a face's endings and add atoms; a real contact with fewer to draw on could have another barrier", "the search could add or remove atoms at the chemical potentials given, as if from a reservoir, and the interface energy includes what that gained; had the two crystals been their only source, with pure elements left over or the alloy's proportions shifted, the same cells would give 1.40 J/m², or less if those elements reacted in turn", "along (001) this ordered alloy is a stack of pure planes, and the search tried only three of each face's four endings, so which parent compound's layer meets the contact, and a surplus of up to a plane, may come from that limit or from only a slight preference"]}, "run_times": ["structure search with the learned potential PET-MAD, 2 runs (187 to 236 atoms): 1,103 to 1,798 s each on 16 vCPUs (AMD EPYC).", "r²SCAN relaxation in our DFT code, 2 runs (187 to 236 atoms): 553 to 644 s each on 16 vCPUs (AMD EPYC).", "r²SCAN single point in our DFT code (187 atoms): 2,975 s on 16 vCPUs (Intel Xeon).", "r²SCAN single point in our DFT code (236 atoms): 289 s on 60 vCPUs (Intel Xeon)."]}